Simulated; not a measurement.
{"formula": "CaMgSn5", "space_group": "Cmmm", "property": "electric field gradients and quadrupole couplings", "method": {"name": "r²SCAN", "program": "dft", "known_error": "In our tests on 74 crystals, 83 quadrupole couplings of various elements lay typically 10% from the measured ones, and within 25% four times in five, though small ones can be far off."}, "notes": ["The gradients are for atoms at rest. Vzz is the tensor's principal value of largest size. A coupling is the size of eQVzz/h, for the isotope's tabulated quadrupole moment Q (Stone, IAEA, INDC(NDS)-0833, 2021). A site's number counts its element's sites in the structure's order.", "Spin–orbit coupling is left out, which can move the gradients at and beside Sn. In our tests it moved some heavy elements' by next to nothing, and Bi's in Bi₂Se₃ by over half.", "The remaining notes are on the crystal's structure and ground state.", "r²SCAN puts grey tin, the reference for Sn, about 0.1 eV per atom too far below white tin, the metal (against the real difference in Mehl et al., arXiv:2010.07168). So a metal's formation energy can be about 0.1 eV too high for each Sn atom, as our fit to measured intermetallics also finds, with a wide scatter. That changes its energy above the hull only where elemental Sn is a competing phase."], "caution": "Some of these results are doubtful; see the notes after them.", "structure": {"cell": {"a": 6.31, "b": 9.628, "c": 6.424}, "sites": [["Ca", "2a", 0, 0, 0], ["Mg", "2c", 0.5, 0, 0.5], ["Sn", "2b", 0.5, 0, 0], ["Sn", "8m", 0.25, 0.25, 0.2674]], "relaxed_in": "r²SCAN", "starting_structure": "a calculated one from the Alexandria database"}, "values": {"sites": {"Ca": {"Vzz_1e21_V_per_m2": 1.63, "asymmetry": 0.26, "isotope": "43Ca", "quadrupole_coupling_size_MHz": 1.61, "highest_NQR_line_MHz": 0.343}, "Mg": {"Vzz_1e21_V_per_m2": -0.71, "asymmetry": 0.55, "Vzz_axis": "along b", "isotope": "25Mg", "quadrupole_coupling_size_MHz": 3.41, "highest_NQR_line_MHz": 0.971}, "Sn1": {"Vzz_1e21_V_per_m2": -15.7, "asymmetry": 0.82}, "Sn2": {"Vzz_1e21_V_per_m2": -9.24, "asymmetry": 0.22}}}, "ground_state": {"method": "r²SCAN", "program": "dft", "energy_above_hull_meV_per_atom": 160, "magnetic_order": "none"}, "notes_on_the_results": {"notes": ["At Ca, Sn1 and Sn2, a coarser mesh of k-points may change the gradient by up to a quarter, or by 0.04 × 10²¹ V/m² where it is small.", "Where the asymmetry is near 1, Vzz's sign and axis say little."]}, "run_times": {"this_property": ["r²SCAN single point with electric field gradients, 2 runs (7 atoms): 13 s (1,024 k-points) and 22 s (1,944 k-points) on 16 vCPUs (Intel Xeon)."]}}